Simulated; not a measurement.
{"formula": "BaCu2SnSeS3", "space_group": "P1", "property": "lattice thermal conductivity", "of": {"temperature_K": 300}, "method": {"name": "the phonons' Boltzmann equation with three-phonon, four-phonon and isotope scattering, and wave-like tunnelling between branches, on forces from r²SCAN+rVV10", "program": "The DFT code, phono3py 4.13 and FourPhonon 1.3, with our own scripts for the force constants", "known_error": "In our test of r²SCAN near 300 K on 44 crystals that are bonded in three dimensions, it lay typically 13% above single crystals' measured values and 50% above polycrystals', and one in ten was off by a factor of 2."}, "notes": ["Se and S are ordered here on sites with like surroundings, over which a real sample may mix them at random. The conductivity is the ordered model's. Scattering by disorder is left out, so the disordered alloy's may be several times lower, above all where it mixes unlike masses.", "The conductivity is a mean over directions, for the perfect lattice as it is at 0 K, whether or not that survives to this temperature.", "The force constants were fitted to the forces in 296 randomly displaced supercells, with Born charges found by perturbation theory with r²SCAN.", "The strongest bonds set the cubic forces' share, which says little of a loosely held atom.", "The carriers' medians are weighted by the heat that each mode carries, and that of the free path needn't be the product of the other two. These medians follow whichever modes still carry the heat, so more scattering can raise them.", "Branches are counted from the lowest at each wavevector.", "The phonons' mesh has 1,331 wavevectors, and a listed mode's share of the heat is that of all its equivalent wavevectors together. The modes nearest Γ also stand for the longer waves that the mesh misses, so their shares, and those of the lowest frequencies, depend on the mesh.", "Tunnelling between branches is in the conductivity, and is left out of the shares of the heat and of the medians.", "An element's sites are numbered in the order in which the structure lists them.", "Wavevectors q are in the reciprocal axes of the conventional cell.", "The values leave out spin–orbit coupling.", "The remaining notes are on the crystal's structure and ground state.", "r²SCAN+rVV10 puts Cu's and Ag's filled d levels too high, so such a compound's gap is typically 0.6 to 1.1 eV too narrow, and can close."], "caution": "The crystal's structure or ground state is in some doubt; see the notes after the results.", "structure": {"cell": {"a": 6.273, "b": 6.442, "c": 6.338, "alpha": 60.68, "beta": 60.45, "gamma": 79.04}, "sites": [["Ba", "1a", 0, 0, 0], ["Cu", "1a", 0.1981, 0.6132, 0.6552], ["Cu", "1a", 0.7738, 0.3732, 0.4918], ["Sn", "1a", 0.4936, 0.4932, 0.0094], ["Se", "1a", 0.4927, 0.8483, 0.5853], ["S", "1a", 0.1379, 0.4909, 0.4174], ["S", "1a", 0.5048, 0.1598, 0.9288], ["S", "1a", 0.8502, 0.4955, 0.0648]], "relaxed_in": "r²SCAN+rVV10", "starting_structure": "a calculated one from the Open Quantum Materials Database"}, "values": {"conductivity_W_per_m_K": 1.2, "conductivity_by_axis_W_per_m_K": {"a": 1.2, "b": 0.94, "c": 1.5}, "principal_conductivities_W_per_m_K": [0.8, 1.2, 1.5], "isotopically_pure_conductivity_W_per_m_K": 1.2, "conductivity_in_100_nm_grains_W_per_m_K": 0.9, "conductivity_by_axis_within_one_100_nm_grain_W_per_m_K": {"a": 0.94, "b": 0.71, "c": 1.1}, "frequency_below_which_heat_is_carried_in_100_nm_grains_cm-1": {"50%": 39, "90%": 89}, "percent_of_heat_by_the_lowest_three_branches_in_100_nm_grains": 74, "lattice_thermal_diffusivity_mm2_per_s": 0.74, "isochoric_heat_capacity_MJ_per_m3_K": 1.6, "heat_carriers": {"median_free_path_nm": 20, "median_speed_km_per_s": 1.7, "median_lifetime_ps": 10, "percent_of_heat_capacity_that_carries_half_the_heat": 0.74}, "frequency_below_which_heat_is_carried_cm-1": {"50%": 32, "90%": 74}, "percent_of_heat_by_frequency_cm-1": {"0 to 20": 21, "20 to 40": 41, "40 to 60": 21, "60 to 80": 7, "80 to 100": 4, "100 to 120": 1, "over 120": 4}, "percent_of_heat_by_branch": {"1": 22, "2": 30, "3": 27, "4": 5, "5": 3, "6": 3, "7 to 24": 10}, "modes_that_carry_the_most_heat": [{"branch": 3, "at": "q = (0, 0, 1/11)", "equivalent_wavevectors": 2, "frequency_cm-1": 28, "speed_km_per_s": 4.4, "lifetime_ps": 28, "percent_of_heat": 2.9}, {"branch": 3, "at": "q = (0, 1/11, 1/11)", "equivalent_wavevectors": 2, "frequency_cm-1": 25, "speed_km_per_s": 4.2, "lifetime_ps": 25, "percent_of_heat": 2.4}, {"branch": 3, "at": "q = (1/11, 0, 1/11)", "equivalent_wavevectors": 2, "frequency_cm-1": 24, "speed_km_per_s": 4.0, "lifetime_ps": 26, "percent_of_heat": 2.3}, {"branch": 3, "at": "q = (1/11, 1/11, 1/11)", "equivalent_wavevectors": 2, "frequency_cm-1": 27, "speed_km_per_s": 4.2, "lifetime_ps": 23, "percent_of_heat": 2.1}, {"branch": 2, "at": "q = (1/11, 0, 0)", "equivalent_wavevectors": 2, "frequency_cm-1": 13, "speed_km_per_s": 2.5, "lifetime_ps": 61, "percent_of_heat": 2.0}, {"branch": 3, "at": "q = (0, 1/11, 0)", "equivalent_wavevectors": 2, "frequency_cm-1": 17, "speed_km_per_s": 3.1, "lifetime_ps": 37, "percent_of_heat": 1.9}, {"branch": 2, "at": "q = (1/11, 0, 1/11)", "equivalent_wavevectors": 2, "frequency_cm-1": 14, "speed_km_per_s": 2.2, "lifetime_ps": 49, "percent_of_heat": 1.3}, {"branch": 2, "at": "q = (0, 1/11, 1/11)", "equivalent_wavevectors": 2, "frequency_cm-1": 13, "speed_km_per_s": 2.2, "lifetime_ps": 48, "percent_of_heat": 1.3}], "heat_capacity_weighted_anharmonic_linewidth_percent_of_frequency": 3.2, "cubic_forces_at_classical_thermal_displacements_percent_of_harmonic": 23, "four_phonon_percent_of_heat_carrying_phonons_scattering": 9, "tunnelling_percent_of_conductivity": 9}, "ground_state": {"method": "r²SCAN+rVV10", "program": "dft", "energy_above_hull_meV_per_atom": 34, "magnetic_order": "none"}, "notes_on_the_results": {"notes": ["The direction of the lowest principal value lies 3° from the normal to a and c.", "The conductivity would be 10% higher without four-phonon scattering, and 1% lower in the relaxation-time approximation.", "Our own correction for the longest sound waves, which phono3py's mesh samples poorly, gives 13% of the conductivity.", "The grains' walls are taken to scatter every phonon. The conductivity in grains includes 0.10 W/(m K) of tunnelling, which was calculated again with the walls' scattering added to the modes' widths. The values by axis within one grain include tunnelling.", "Tunnelling isn't calculated again for the mean values without four-phonon scattering and with one isotope of each element, but is held at 0.10 W/(m K).", "By the fitted force constants, the lowest optical mode at Γ is 47 cm⁻¹, with 49% of its kinetic energy on Ba and 27% on Cu (14% on Cu2 and 12% on Cu1); and the lowest mode of the waves that double the cell, at q = (1/2, 1/2, 1/2), is 30 cm⁻¹, with 37% of its kinetic energy on Ba, 29% on Cu (17% on Cu2 and 12% on Cu1), 14% on Sn and 13% on S. Under 40 cm⁻¹ the fit can be off by tens of cm⁻¹, and can hide a weak instability. A mode can be low because its atoms are heavy, so these shares needn't show which atom is held most loosely.", "A separate calculation of its harmonic spectrum, by frozen waves, found no imaginary mode at its own wavevectors.", "The remaining notes are on the crystal's structure and ground state.", "The crystal's relaxation moved far from the starting structure."]}, "run_times": {"this_property": ["Drawing of randomly displaced supercells: 2 s on 4 vCPUs (AMD EPYC).", "r²SCAN+rVV10 single point, 220 runs: from 5 s (32 atoms, 2×2×2 k-mesh) to 30 s (40 atoms, 3×3×3 k-mesh) on 16 vCPUs, summing to 34 min.", "r²SCAN+rVV10 single point, 80 runs (24 atoms): from 11 s (9 k-points) to 24 s (12 k-points) on 4 vCPUs, summing to 22 min.", "r²SCAN DFPT permittivity and Born charges with their ground state (8 atoms, 5×5×5 k-mesh, further k-points of its own for the field's response): 1.9 min on 16 vCPUs (AMD EPYC).", "phono3py and FourPhonon, phonon Boltzmann transport with three-phonon scattering and randomly sampled four-phonon processes, after a fit of force constants to given forces (8 atoms, 1,331 three-phonon q-points): 12 min on 16 vCPUs (AMD EPYC).", "Together these used 14 vCPU-hours."]}}